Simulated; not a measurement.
{"series": "Guests making the same hops into vacancies of amorphous Ta₅₀Si₂₀N₃₀, in which only the guest changes", "guest": "Na", "host": "amorphous Ta₅₀Si₂₀N₃₀", "what": "One Na atom on a site of Ta, hopping into a vacancy of that site's element beside it. A real glass needn't diffuse by vacancies, which can close up, above all when it's warm.", "method": "Plane-wave PAW DFT in our DFT code, in neutral cells at the host's own lattice, with a Gaussian smearing of 0.1 eV and no vibrational terms. r²SCAN relaxed the atoms to about 0.025 eV/Å, and ran climbing-image elastic bands to 0.06, at the one k-point (¼, ¼, ¼) and without the program's default test that a top has only one unstable direction. Its energies are single points with a search for lower electronic states, on a shifted 2×2×2 mesh, with a smooth cutoff centred on 510 eV, and are extrapolated to no smearing. PBEsol and RPBE have the same structures, scaled to the host's volume in that functional, with no relaxation or search of their own, so a very low barrier can come out negative. They start from r²SCAN's state, or for a foreign guest from V to Ni afresh, with a moment on it.", "search": "The learned potential PET-MAD-S 1.6 tried 24 random vacancies, each with up to three of its nearest like atoms. 23 stayed open at both ends of a hop with a barrier, and each took its easiest such hop. r²SCAN ran 12 of them for the host's own atom, and these are among those that it confirmed. So they aren't a fair sample of all its sites, and probably favour that atom over a guest. A guest starts from that atom's band. The potential also relaxed three bowed paths for it, and r²SCAN ran the lowest that went another way, if that was about as low. Other neighbours' hops, and the vacancy's way back round the guest, weren't tried.", "definitions": "The substitution energy is that of exchanging a host atom for the guest, with both elements as reservoirs. It and the binding count from any lower state to which the host relaxed once its atom was put back (host_settled_by_eV). A vacancy's formation energy is against its own element too. The binding is positive where the guest makes the vacancy cheaper to form. The barrier is the path's top over its start. The activation over the host's own atom is the guest's barrier, less that atom's on the same hop and less the binding. An element's reference is its crystal, relaxed in each functional: body-centred cubic Na; body-centred cubic Ta. A rate is (kT/h) exp(−barrier/kT), with that prefactor assumed, for a guest that is already at the start. It ignores the hop back, and so is no rate of diffusion. Neighbours lie within 0.45 Å of the sum of the two covalent radii. Charges and volumes are Bader's, and are null where the program warned of unstable basins at or beside the guest, and for Be, whose charges proved erratic. Moments are Hirshfeld's, and in a host that is otherwise no magnet a small one on the cell alone may be an artefact. atoms_near lists those within 3.6 Å of the guest, by their x, y and z from it in Å. band is at the one k-point, and gives each image's distance of the guest from its start in Å, and its energy in eV. Of the other bands, an unfinished one was usually stopped as too high, so its top is no saddle, and one to no well ends under 0.05 eV below its top. band's_warnings are the program's own codes. estimated_change_at_a_relaxed_volume_eV comes from the pressures and the bulk modulus, and isn't included in any value.", "lab_check": "This sort of host hasn't been checked. In metallic glasses, changes between guests in the main method's mean activation over the host's own atom missed those in measured activation energies of diffusion by 105% of their size.", "known_errors": "Sites differ, and one guest's barriers in one host scatter by a median 60% of their mean. A missed path leaves a barrier too high. Twice as many bowed paths from another seed moved 48 barriers by a mean of 0.000 eV (0.0% of their mean size). Going from the one k-point to the mesh moved 1309 barriers of voids and vacancies by a mean of 0.05 eV (5% of their mean size), and a 3×3×3 mesh then moved 16 voids' barriers by a mean of 0.02 eV (1% of their mean size). VASP's r²SCAN, on the same structures, differed from 23 barriers by a mean of 0.005 eV (0.5% of their mean size). The test of a top's order left 13 voids' barriers unchanged, 12 of them in metallic glasses. Three more, in trial cells of nitrides, gave no comparison, as the repeat found a lower start. No larger cell was tried.", "the_host": {"cells": "3 periodic cells with no surface, chosen from four or five for a low energy and no strong Bragg peak, though so small a cell can be partly ordered or demixed. Learned potentials quenched them from the melt (NEP89, under 1 GPa, at about 9, 30 and 100 K/ps), with springs to keep hot anions from pairing. The learned PET-MAD-S 1.6 annealed each briefly and kept whichever of 750 or more local disturbances, swaps of unlike atoms among them, lowered it, and r²SCAN relaxed it to about zero stress. Such a glass can still settle further, and a deposited film can be more porous, less pure or crystalline.", "atoms_in_a_cell": {"N": 33, "Si": 22, "Ta": 55}, "in_r²SCAN_without_spin": {"density_g_cm3": 12.28, "one_cell's_rough_bulk_modulus_GPa": 220, "states_at_the_Fermi_level_per_eV_and_atom": 0.37, "mean_Bader_charges_e": {"N": -1.72, "Si": -0.85, "Ta": 1.37}}}, "over_the_hops": {"on_Ta_sites": {"substitution_energy_eV": {"count": 4, "mean": {"r²SCAN": 1.72, "PBEsol": 2.0, "RPBE": 1.75}, "r²SCAN's_range": [1.06, 2.11], "r²SCAN's_standard_error": 0.23, "methods'_agreement_beyond_0.05_eV": {"on_each_member's_sign": {"agree": 4, "disagree": 0}, "on_each_pair's_order": {"agree": 6, "disagree": 0}}}, "binding_to_the_vacancy_eV": {"count": 2, "mean": {"r²SCAN": 0.37, "PBEsol": 0.32, "RPBE": 0.38}, "r²SCAN's_range": [0.33, 0.42], "r²SCAN's_standard_error": 0.05, "methods'_agreement_beyond_0.05_eV": {"on_each_member's_sign": {"agree": 2, "disagree": 0}, "on_each_pair's_order": {"agree": 0, "disagree": 0, "too_close_to_tell": 1}}}, "barrier_eV": {"count": 2, "mean": {"r²SCAN": 0.42, "PBEsol": 0.45, "RPBE": 0.39}, "r²SCAN's_range": [0.14, 0.71], "r²SCAN's_standard_error": 0.29, "methods'_agreement_beyond_0.05_eV": {"on_each_member's_sign": {"agree": 2, "disagree": 0}, "on_each_pair's_order": {"agree": 1, "disagree": 0}}}, "activation_over_the_host's_own_atom_eV": {"count": 2, "mean": {"r²SCAN": -1.73, "PBEsol": -1.69, "RPBE": -1.61}, "r²SCAN's_range": [-1.79, -1.67], "r²SCAN's_standard_error": 0.06, "methods'_agreement_beyond_0.05_eV": {"on_each_member's_sign": {"agree": 2, "disagree": 0}, "on_each_pair's_order": {"agree": 0, "disagree": 0, "too_close_to_tell": 1}}}}}, "hops": [{"hop": 1, "cell": 1, "between_sites_of": "Ta", "no_barrier": "From both sites the guest relaxed to within 1 Å of one place, so it makes no hop between them.", "no_binding": "The guest's places with and without the vacancy are 1.8 Å apart, so the difference between two sites might count as binding.", "doubts": ["At the start, the guest lies over 1 Å from its place in the hop of the host's own atom."], "substitution_energy_eV": {"r²SCAN": 2.11, "PBEsol": 2.31, "RPBE": 2.16}, "barrier_of_the_host's_own_atom_eV": {"r²SCAN": 1.83, "PBEsol": 1.65, "RPBE": 1.61}, "vacancy's_formation_energy_with_no_guest_eV": {"r²SCAN": 1.97, "PBEsol": 2.22, "RPBE": 1.62}, "in_r²SCAN": {"with_no_vacancy": {"distance_from_the_site_Å": 0.2, "neighbours": {"N": {"count": 2, "shortest_Å": 2.26, "mean_Å": 2.27}, "Si": {"count": 3, "shortest_Å": 2.64, "mean_Å": 2.76}, "Ta": {"count": 8, "shortest_Å": 2.85, "mean_Å": 3.18}}, "charge_e": 0.78, "volume_Å³": 6.9, "moment_μB": 0.0}, "at_the_start": {"neighbours": {"N": {"count": 2, "shortest_Å": 2.28, "mean_Å": 2.48}, "Si": {"count": 3, "shortest_Å": 2.88, "mean_Å": 3.0}, "Ta": {"count": 10, "shortest_Å": 3.09, "mean_Å": 3.38}}, "charge_e": 0.8, "volume_Å³": 8.1, "moment_μB": 0.0, "atoms_near": "N -1.58 1.62 0.26; N -2.36 -1.03 -0.80; Si -1.51 -1.34 2.06; Si 0.63 -0.40 -2.83; Ta 2.75 -0.86 -1.11; Ta -0.30 3.04 -0.58; Ta 1.11 -2.64 1.22; Ta -1.52 -2.81 -0.23; Si -0.89 1.44 -2.73; Ta -3.16 0.31 0.58; Si 2.97 -0.75 1.61; Ta 1.65 1.95 -2.39; Ta 3.05 1.70 0.78; Ta -1.85 -1.15 -2.84"}}}, {"hop": 2, "cell": 1, "between_sites_of": "Ta", "barrier_eV": {"r²SCAN": 0.71, "PBEsol": 0.77, "RPBE": 0.68}, "end_over_start_eV": {"r²SCAN": 0.47, "PBEsol": 0.52, "RPBE": 0.47}, "substitution_energy_eV": {"r²SCAN": 1.06, "PBEsol": 1.33, "RPBE": 1.09}, "binding_to_the_vacancy_eV": {"r²SCAN": 0.33, "PBEsol": 0.31, "RPBE": 0.31}, "activation_over_the_host's_own_atom_eV": {"r²SCAN": -1.79, "PBEsol": -1.72}, "barrier_of_the_host's_own_atom_eV": {"r²SCAN": 2.17, "PBEsol": 2.18, "RPBE": 1.96}, "vacancy's_formation_energy_with_no_guest_eV": {"r²SCAN": 1.05, "PBEsol": 1.35, "RPBE": 0.87}, "log10_of_the_hop's_rate_per_s": {"100 °C": {"r²SCAN": 3.3, "PBEsol": 2.5, "RPBE": 3.8, "spread": 1.3}, "400 °C": {"r²SCAN": 7.8, "PBEsol": 7.4, "RPBE": 8.1, "spread": 0.7}}, "in_r²SCAN": {"with_no_vacancy": {"distance_from_the_site_Å": 0.3, "neighbours": {"N": {"count": 3, "shortest_Å": 2.33, "mean_Å": 2.51}, "Si": {"count": 4, "shortest_Å": 2.87, "mean_Å": 2.94}, "Ta": {"count": 10, "shortest_Å": 3.11, "mean_Å": 3.32}}, "charge_e": 0.8, "volume_Å³": 7.4, "moment_μB": 0.0}, "at_the_start": {"neighbours": {"N": {"count": 2, "shortest_Å": 2.39, "mean_Å": 2.4}, "Si": {"count": 4, "shortest_Å": 2.84, "mean_Å": 2.96}, "Ta": {"count": 9, "shortest_Å": 3.12, "mean_Å": 3.38}}, "charge_e": 0.81, "volume_Å³": 7.8, "moment_μB": 0.0, "atoms_near": "N -0.73 1.92 -1.23; N 0.91 -1.29 1.83; Si -1.47 -2.33 -0.69; Si -1.02 1.46 2.22; N 1.71 -2.16 -1.02; Si -2.53 -0.73 1.35; Ta -0.23 0.85 -2.99; Si 2.99 1.04 0.39; Ta 1.72 0.54 2.69; Ta 2.78 -1.48 0.89; Ta 0.30 -2.07 -2.56; N 1.86 1.33 -2.43; Ta 1.12 2.91 -1.22; Ta 2.64 -0.56 -2.02; Ta -1.58 3.13 0.29; Ta -0.65 -1.08 3.29"}, "at_the_top": {"neighbours": {"N": {"count": 1, "shortest_Å": 2.16, "mean_Å": 2.16}, "Si": {"count": 4, "shortest_Å": 2.6, "mean_Å": 2.85}, "Ta": {"count": 4, "shortest_Å": 2.93, "mean_Å": 3.25}}, "charge_e": 0.81, "volume_Å³": 8.1, "moment_μB": 0.0, "atoms_near": "N 0.67 1.90 -0.79; Si -0.05 -2.59 -0.22; Si -1.34 -0.82 2.10; N 0.05 -0.94 -2.69; Ta 1.21 0.79 -2.55; Si 0.34 1.29 2.68; Ta -0.21 3.04 0.80; Si -2.57 1.83 0.29; Ta 1.69 -2.19 -2.07; Ta -2.55 -2.31 0.31; N 2.26 -1.40 2.33; N -0.84 1.65 -3.03"}, "moving_most_across_the_top": "the guest", "at_the_end": {"neighbours": {"N": {"count": 2, "shortest_Å": 2.25, "mean_Å": 2.38}, "Si": {"count": 4, "shortest_Å": 2.75, "mean_Å": 2.77}, "Ta": {"count": 8, "shortest_Å": 2.88, "mean_Å": 3.36}}, "charge_e": 0.81, "volume_Å³": 7.4, "moment_μB": 0.0}, "jump_Å": 2.43, "neighbours_left_behind": 9, "other_atoms_that_moved_over_1_Å": [], "band": [[0.0, 0.0], [0.3, 0.07], [0.6, 0.32], [1.1, 0.61], [1.5, 0.72], [1.8, 0.66], [2.2, 0.52], [2.4, 0.46]], "moved_with_spin": false, "rise_in_the_cell's_pressure_from_start_to_top_GPa": 0.53, "estimated_change_at_a_relaxed_volume_eV": {"barrier": -0.02}}}, {"hop": 3, "cell": 2, "between_sites_of": "Ta", "barrier_eV": {"r²SCAN": 0.14, "PBEsol": 0.14, "RPBE": 0.11}, "end_over_start_eV": {"r²SCAN": -0.03, "PBEsol": -0.05, "RPBE": -0.08}, "substitution_energy_eV": {"r²SCAN": 1.81, "PBEsol": 2.11, "RPBE": 1.86}, "binding_to_the_vacancy_eV": {"r²SCAN": 0.42, "PBEsol": 0.34, "RPBE": 0.44}, "activation_over_the_host's_own_atom_eV": {"r²SCAN": -1.67, "PBEsol": -1.66, "RPBE": -1.63}, "barrier_of_the_host's_own_atom_eV": {"r²SCAN": 1.39, "PBEsol": 1.46, "RPBE": 1.3}, "vacancy's_formation_energy_with_no_guest_eV": {"r²SCAN": 1.2, "PBEsol": 1.54, "RPBE": 0.99}, "log10_of_the_hop's_rate_per_s": {"100 °C": {"r²SCAN": 11.1, "PBEsol": 11.0, "RPBE": 11.4, "spread": 0.4}, "400 °C": {"r²SCAN": 12.1, "PBEsol": 12.1, "RPBE": 12.3, "spread": 0.2}}, "in_r²SCAN": {"with_no_vacancy": {"distance_from_the_site_Å": 0.2, "neighbours": {"N": {"count": 3, "shortest_Å": 2.29, "mean_Å": 2.32}, "Si": {"count": 3, "shortest_Å": 2.52, "mean_Å": 2.69}, "Ta": {"count": 7, "shortest_Å": 2.81, "mean_Å": 3.11}}, "charge_e": 0.79, "volume_Å³": 6.5, "moment_μB": 0.0}, "at_the_start": {"neighbours": {"N": {"count": 3, "shortest_Å": 2.19, "mean_Å": 2.4}, "Si": {"count": 3, "shortest_Å": 2.59, "mean_Å": 2.68}, "Ta": {"count": 9, "shortest_Å": 3.13, "mean_Å": 3.49}}, "charge_e": 0.81, "volume_Å³": 7.4, "moment_μB": 0.0}, "at_the_top": {"neighbours": {"N": {"count": 2, "shortest_Å": 2.17, "mean_Å": 2.33}, "Si": {"count": 3, "shortest_Å": 2.57, "mean_Å": 2.81}, "Ta": {"count": 6, "shortest_Å": 2.9, "mean_Å": 3.44}}, "charge_e": 0.81, "volume_Å³": 7.9, "moment_μB": 0.0, "atoms_near": "N 1.31 -1.39 -1.04; N -0.57 2.27 0.86; Si 1.36 0.26 2.17; Si -1.24 0.23 -2.37; Ta -2.40 1.54 0.50; Si 0.32 2.03 -2.42; Si 0.59 -2.16 2.32; N -3.15 -0.56 0.44; Ta -0.01 -2.20 -2.39; N -1.57 -2.69 -1.06; N 3.14 0.92 -1.02; Ta -0.81 1.41 3.11; Ta 2.09 -2.86 0.05"}, "moving_most_across_the_top": "the guest", "at_the_end": {"neighbours": {"N": {"count": 3, "shortest_Å": 2.29, "mean_Å": 2.48}, "Si": {"count": 3, "shortest_Å": 2.78, "mean_Å": 2.87}, "Ta": {"count": 9, "shortest_Å": 2.98, "mean_Å": 3.4}}, "charge_e": 0.81, "volume_Å³": 7.7, "moment_μB": 0.0}, "jump_Å": 1.9, "neighbours_left_behind": 8, "other_atoms_that_moved_over_1_Å": [], "band": [[0.0, 0.0], [0.4, 0.06], [0.9, 0.12], [1.0, 0.11], [1.4, 0.02], [1.7, -0.06], [1.9, -0.09]], "moved_with_spin": false, "rise_in_the_cell's_pressure_from_start_to_top_GPa": 0.02, "estimated_change_at_a_relaxed_volume_eV": {"barrier": 0.0}}}, {"hop": 4, "cell": 3, "between_sites_of": "Ta", "no_barrier": "From both sites the guest relaxed to within 1 Å of one place, so it makes no hop between them.", "no_binding": "Beside the vacancy the guest led to an arrangement that is lower for the host's own atom too, and that gain would count as binding.", "substitution_energy_eV": {"r²SCAN": 1.91, "PBEsol": 2.24, "RPBE": 1.92}, "barrier_of_the_host's_own_atom_eV": {"r²SCAN": 1.68, "PBEsol": 1.61, "RPBE": 1.57}, "in_r²SCAN": {"with_no_vacancy": {"distance_from_the_site_Å": 0.1, "neighbours": {"N": {"count": 2, "shortest_Å": 2.2, "mean_Å": 2.36}, "Si": {"count": 4, "shortest_Å": 2.65, "mean_Å": 2.89}, "Ta": {"count": 9, "shortest_Å": 2.8, "mean_Å": 3.29}}, "charge_e": 0.77, "volume_Å³": 7.0, "moment_μB": 0.0}, "at_the_start": {"neighbours": {"N": {"count": 4, "shortest_Å": 2.31, "mean_Å": 2.57}, "Si": {"count": 3, "shortest_Å": 2.88, "mean_Å": 2.93}, "Ta": {"count": 7, "shortest_Å": 2.96, "mean_Å": 3.35}}, "charge_e": 0.82, "volume_Å³": 7.8, "moment_μB": 0.0, "atoms_near": "N 1.03 -0.12 -2.06; N 1.90 1.66 0.24; N -1.25 1.49 1.88; N -0.55 2.56 -0.85; Si -2.17 -1.87 -0.27; Si 1.81 -0.72 2.15; Ta -0.04 1.45 -2.57; Si -1.46 -1.00 -2.44; Ta 1.03 1.81 2.23; Ta -1.36 -0.27 2.81; Si -0.44 -3.16 0.56; Ta 2.91 -0.63 -1.78; Ta 2.10 -2.89 0.46; Ta 1.35 3.27 -0.69"}}}], "run_times": ["r²SCAN relaxations and elastic bands in our DFT code, for a hop into a vacancy, 4 runs (109 atoms): 32 to 40 s each on one H200.", "searches for lower electronic states, and single points in r²SCAN, PBEsol and RPBE, in our DFT code, 7 runs (109 to 110 atoms): 40 to 133 s each on one H200.", "a search for paths on the learned potential PET-MAD-S 1.6, 4 runs (109 atoms): 46 to 509 s each on 4 vCPUs (AMD EPYC).", "r²SCAN relaxations and elastic bands in our DFT code, for a hop into a vacancy, 4 runs (109 atoms): 16 to 38 s each on one H100.", "searches for lower electronic states, and single points in r²SCAN, PBEsol and RPBE, in our DFT code, 8 runs (109 to 110 atoms): 41 to 127 s each on one H100.", "r²SCAN relaxations in our DFT code, of a guest on the host's site, 4 runs (110 atoms): 179 to 355 s each on 8 vCPUs (AMD EPYC, Intel Xeon).", "r²SCAN relaxation of an element's crystal in our DFT code, 2 runs (1 atoms): 8 to 11 s each on 8 vCPUs (AMD EPYC).", "PBEsol relaxation of an element's crystal in our DFT code, 2 runs (1 atoms): 6 to 8 s each on 8 vCPUs (AMD EPYC).", "RPBE relaxation of an element's crystal in our DFT code, 2 runs (1 atoms): 7 to 9 s each on 8 vCPUs (AMD EPYC)."]}